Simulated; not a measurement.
{"property": "capture of carriers at a defect's level", "host": "SiGe, ordered as zinc blende (the real alloy is random)", "formula": "SiGe", "space_group": "F-43m", "defect": "B on a site of Ge next to an interstitial F", "symbol": "B_Ge–F_i", "level": "(-1/-2)", "method": "Every value is calculated by DFT, and not measured, in a plane-wave PAW program. The cell has 216 sites, on r²SCAN's lattice. Each charge's start came from a search of many sites, shapes and spins in r²SCAN and HSE06, on an earlier build. HSE06 relaxed those starts. To find two states that a downhill path joins, one charge's structure is then given the other charge and relaxed. There is no spin–orbit coupling, dispersion term, vibrational entropy or narrowing of the gap by vibrations.", "no_result_in_HSE06": "When the lowest B_Ge–F_i(-1) was given an electron, it relaxed to a state 0.74 eV above the lowest B_Ge–F_i(-2). When the lowest B_Ge–F_i(-2) was given a hole, a carrier stayed spread over the cell as it relaxed. No two localised states with their level in the gap were obtained. So it has no curves, which doesn't show that the real defect lacks this level.", "run_times": ["HSE06 relaxation and search for lower electronic states in the DFT code, 4 runs (217 atoms): 45 to 75 s each on one H100."]}